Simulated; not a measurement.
{"formula": "Ge4SeS3", "space_group": "P-1", "property": "point defect", "of": {"defect": "F on S's site", "site": ["S", "2i", 0.2967, 0.8087, 0.8512]}, "method": {"name": "HSE06 supercell at one k-point, with the atoms relaxed from where r²SCAN+rVV10 left them after a search in PBEsol, and corrected for its size, with r²SCAN+rVV10's changes of energy in a larger supercell of 144 atoms", "program": "VASP 6.6.1, with our DFT code for the band gap and the permittivities, and pydefect 0.10.1 for the correction", "known_error": "Twenty donors' levels were 0.13 eV from measured ones on average, but the eight deeper than 0.1 eV were 0.3 off and the worst 1.2; those tests had no larger supercell and no relaxation in the hybrid."}, "notes": ["Charges from +1 to −1 were calculated, in a supercell of 64 atoms whose images lie 11.5 Å apart. There, at one mean-value k-point, away from Γ, VASP relaxed 34 defect structures with PBEsol, and then, with r²SCAN+rVV10, the best at each charge that the defect held. A relaxation stops, often at its first step in the second functional, once it is predicted to gain under 4 meV more in the first or 8 meV in the second, and that gain is counted. One that runs out of steps may have up to 50 meV left. The size correction (after Kumagai and Oba) uses a static permittivity of 17 to 21 by axis. Each of three sites of S had its own search through the charges. The numbers here are for the site S3, on which the defect costs least in r²SCAN+rVV10, to within 0.05 eV, at a charge of −1.", "Only the nearest neighbours are listed, so longer bonds may be left out. An element's sites are numbered in the order in which the structure lists them.", "The remaining notes are on the crystal's structure and ground state.", "The gap in r²SCAN+rVV10 is typically 20 to 30% too narrow, by our tests."], "structure": {"cell": {"a": 5.772, "b": 5.772, "c": 11.264, "alpha": 101.97, "beta": 101.65, "gamma": 101.43}, "sites": [["Ge", "2i", 0.114, 0.2517, 0.117], ["Ge", "2i", 0.2436, 0.624, 0.6295], ["Ge", "2i", 0.2426, 0.8628, 0.3712], ["Ge", "2i", 0.3783, 0.2492, 0.8776], ["Se", "2i", 0.2989, 0.2984, 0.3498], ["S", "2i", 0.194, 0.2135, 0.6569], ["S", "2i", 0.2077, 0.6945, 0.1495], ["S", "2i", 0.2967, 0.8087, 0.8512]], "relaxed_in": "r²SCAN+rVV10", "starting_structure": "an ordered model of a disordered alloy, made by putting other elements into a structure from the Materials Project or the Crystallography Open Database and relaxing it with the learned potential PET-OMat"}, "values": {"host_band_gap_eV": 1.64, "stable_charges": [1, -1], "transition_levels": [{"charges": "+1/-1", "above_valence_band_eV": 1.01, "below_conduction_band_eV": 0.63}]}, "ground_state": {"method": "r²SCAN+rVV10", "program": "our DFT code", "energy_above_hull_meV_per_atom": 27, "magnetic_order": "none"}, "notes_on_the_results": {"notes": ["VASP then relaxed the perfect cell and three of the defect's structures in HSE06, on the same lattice but without dispersion forces. The perfect cell's atoms moved by up to 0.01 Å, which gained 0.02 eV, and the defect's structures were given the same moves beforehand. The valence-band top is the perfect cell's highest level, moved by r²SCAN's step from its k-point to the true top. The gap of 1.64 eV is HSE06's by our DFT code on r²SCAN's structure, plus the 0.01 eV by which relaxing widened it at the cell's k-point.", "With r²SCAN+rVV10, VASP also relaxed the states that are stable or nearly so in a larger supercell, of 144 atoms whose images lie 15.3 Å apart, and corrected them likewise. That changed their energies by +0.01 eV at +1, −0.06 eV at 0 and −0.01 eV at −1. HSE06 wasn't run in that cell, and its energies at those charges are given the same changes.", "As the Fermi level rises through the gap, the defect's charge goes from +1 to −1. (+1/−1) lies 1.01 eV above the valence-band top and 0.63 eV below the conduction-band bottom. It takes more than one electron at once (negative U), and there the charge 0 lies 0.20 eV higher.", "Counting from the valence-band top, the study from r²SCAN+rVV10's energies, in HSE06's gap of 1.63 eV on r²SCAN's structure, has (+1/−1) at 0.90 eV.", "At a charge of +1, it has 2 Ge at 2.01 to 2.15 Å, where S had 3 Ge at 2.43 Å, and lies 0.7 Å off the site, and one Ge atom has moved 0.8 Å away from the defect's site. At a charge of −1, it has 1 Ge at 1.85 Å, where S had 3 Ge at 2.43 Å, and lies 1.0 Å off the site, and one Ge atom has moved 0.8 Å towards the defect's site.", "The defect's own relaxation in HSE06 gained 0.02 eV at +1, 0.02 eV at 0 and 0.01 eV at −1.", "The following capture's numbers are only for information, and aren't settled, since one of its two states isn't counted as stable. At a charge of 0 the defect can capture an electron from the conduction-band bottom, which frees 0.84 eV. The atoms then move, by 3.4 amu^½ Å in mass-weighted distance, and give 0.25 eV to phonons, so the emission peaks at 0.59 eV. Of that relaxation, 0.06 eV is the correction for the cell's size, mostly for the ions' polarisation beyond it. The motion and its forces are only those within the cell. By the forces that set off that motion, the phonons' mean energy is 22 meV, and so the Huang–Rhys factor is 11. That makes the band 0.17 eV wide at half its height in the cold, and 0.27 eV at 300 K. The two states' parabolas cross 0.35 eV up, which is the classical barrier to capture without light. Any error in HSE06's gap passes into these energies. This capture is at the level (0/−1), 0.80 eV above the valence-band top and 0.84 eV below the conduction-band bottom. That isn't among the levels above, since the state at a charge of 0 misses being stable by 0.20 eV where it comes nearest. In that state, with one unpaired electron and 66% of the atoms' spin on two Ge, it has 1 Ge at 1.85 Å, where S had 3 Ge at 2.43 Å, and lies 0.9 Å off the site, and one Ge atom has moved 0.7 Å towards the defect's site.", "The levels on the other sites are only for information, and are from r²SCAN+rVV10's energies in the first supercell, counted from HSE06's valence-band top. On S1 it costs as much in mid-gap, and has (+1/−1) at 1.01 eV. On S2 it costs 0.05 eV more in mid-gap, and has (+1/−1) at 1.00 eV."]}, "run_times": {"this_property": ["Our DFT code, r²SCAN single point, 2 runs (16 atoms): 17 s (32 k-points) and 72 s (120 k-points) on 4 vCPUs (Intel Xeon).", "Our DFT code, r²SCAN single point with band energies (16 atoms, 32 k-points, bands at 139 k-points): 3 s on one H100 GPU.", "Our DFT code, r²SCAN single point with band energies, 3 runs (16 atoms): from 23 s (32 k-points, bands at 15 k-points) to 30 s (64 k-points, bands at 4 k-points) on 4 vCPUs (Intel Xeon), summing to 81 s.", "Our DFT code, HSE06 single point with band energies (16 atoms, 60 k-points, bands at 6 k-points): 4.5 min on 32 vCPUs (AMD EPYC).", "Our DFT code, r²SCAN DFPT Γ-point phonons, permittivity and Born charges with their ground state (16 atoms, 84 k-points, further k-points of its own for the field's response): 2.9 min on 16 vCPUs (AMD EPYC).", "pydefect, finite-size charge corrections, 37 runs: 2 to 3 s each on 4 vCPUs, summing to 78 s.", "Its runs, timed or not, include those on the perfect crystal, and the semilocal search for the defect's structures."]}}